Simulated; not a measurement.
{"formula": "CaPtN", "space_group": "P4_2/mmc", "property": "Bader charges", "method": {"name": "r²SCAN, with Bader's analysis of the density", "program": "our DFT code", "known_error": "In our tests on over 100 crystals, our DFT code's and VASP's mean charges of an element differed by 0.01 e in the median, and by about 0.3 e at most, in perchlorates, where our DFT code's match a calculation with all the electrons."}, "notes": ["A Bader charge is not an oxidation state: in a salt it's usually smaller, and in an alloy it also counts how the atoms share the space.", "Our own script averages the atoms' charges, and gives any maximum of the density on a bond between two like atoms of a non-metal or metalloid to those atoms.", "Electrons between the atoms, as in an electride, count as an atom's unless the density has a maximum there.", "The values leave out spin–orbit coupling."], "values": {"mean_charges_e": {"Ca": 1.49, "Pt": -0.17, "N": -1.32}, "mean_basin_volumes_Å3": {"Ca": 12.7, "Pt": 25.0, "N": 12.7}}, "structure": {"cell": {"a": 3.783, "c": 7.047}, "sites": [["Ca", "2e", 0, 0, 0.25], ["Pt", "2b", 0.5, 0.5, 0], ["N", "2c", 0, 0.5, 0]], "relaxed_in": "r²SCAN", "starting_structure": "a calculated one from the Alexandria database"}, "ground_state": {"method": "r²SCAN", "program": "our DFT code", "energy_above_hull_meV_per_atom": 0, "magnetic_order": "none"}, "run_times": {"this_property": ["Our DFT code, r²SCAN single point with Bader charges (6 atoms, 810 k-points): 12 s on 4 vCPUs (AMD EPYC)."]}}